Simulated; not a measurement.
{"formula": "TiNb3O6", "space_group": "R-3", "property": "self-trapping of a carrier as a small polaron", "of": {"carrier": "hole"}, "method": {"name": "r²SCAN supercell at one k-point, searched from several distortions in PBEsol, with the carrier's self-interaction avoided by taking its energy from an orbital of the distorted, neutral cell and its forces from a run with a twentieth of it, and corrected for the cell's size", "program": "VASP 6.6.1, with our DFT code for the permittivities, and pydefect 0.10.1 for the correction", "known_error": "In 34 cases in oxides and halides, of which only three were free holes, it agreed with measurement on whether a carrier traps itself."}, "caution": "Some of these results are doubtful; see the notes after them.", "structure": {"cell": {"a": 7.924, "c": 14.418}, "sites": [["Ti", "6c", 0, 0, 0.2264], ["Nb", "18f", 0.0215, 0.2172, 0.4222], ["O", "18f", 0.0273, 0.2068, 0.6731], ["O", "18f", 0.0759, 0.237, 0.1664]], "relaxed_in": "r²SCAN", "starting_structure": "a calculated one from the Materials Project"}, "values": {"trapping_energy_eV": null}, "ground_state": {"method": "r²SCAN", "program": "our DFT code", "energy_above_hull_meV_per_atom": 0, "magnetic_order": "none"}, "notes_on_the_results": {"notes": ["The supercell has 80 atoms, and its images lie 10.3 Å apart. In that cell, at one mean-value k-point, away from Γ, VASP relaxed seven starting distortions with PBEsol, in which none gave a state that counts as trapped, and then the likeliest of them with r²SCAN. In r²SCAN, at that k-point, the undistorted cell's highest filled orbital is 80% on Nb, 12% on O and 8% on Ti, counting only what lies within spheres about the atoms. The hole's level is the energy of the highest filled orbital of the distorted, neutral cell.", "Self-trapping energy: not settled, since from one starting structure its level reached the other band edge, which a semilocal gap puts too near, and the method can't follow it there.", "No starting structure that finished left the hole localised.", "The remaining notes are on the crystal's structure and ground state.", "At its size, the gap in r²SCAN is typically 20 to 40% too narrow, by our tests, and can be under half the real one."]}, "run_times": {"this_property": ["Our DFT code, r²SCAN single point (20 atoms, 50 k-points): 8 s on 4 vCPUs (AMD EPYC).", "Our DFT code, r²SCAN DFPT Γ-point phonons, permittivity and Born charges with their ground state (20 atoms, 80 k-points, 80-point k-mesh for the density and further k-points of its own for the field's response): 44 s on 16 vCPUs (AMD EPYC)."]}}